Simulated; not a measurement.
{"formula": "Ta2RuPtSn2", "space_group": "I-42d", "property": "point defect", "of": {"defect": "Ge on Sn's site"}, "method": {"name": "r²SCAN supercell at one k-point, searched from several starting structures in PBEsol, corrected for its size, and set against HSE06's band edges", "program": "VASP 6.6.1, with our DFT code for the band edges and the permittivity, and pydefect 0.10.1 for the correction"}, "notes": ["Charges from +2 to −2 were calculated, in a supercell of 60 atoms whose images lie 11.6 Å apart. There, at one mean-value k-point, away from Γ, VASP relaxed 15 defect structures with PBEsol, and then, with r²SCAN, the best at each charge that the defect held. A relaxation stops, often at its first step in the second functional, once it is predicted to gain under 4 meV more in the first or 8 meV in the second, and that gain is counted. One that runs out of steps may have up to 50 meV left. The size correction (after Kumagai and Oba) uses a static permittivity of 27 to 28 by axis.", "An electron that might trap itself beside it wasn't sought. Only the nearest neighbours are listed, so longer bonds may be left out.", "The remaining notes are on the crystal's structure and ground state.", "In an intermetallic compound, boride, carbide or silicide of a transition metal, the gap in r²SCAN can be too wide as well as too narrow."], "structure": {"cell": {"a": 6.205, "c": 12.374}, "sites": [["Ta", "8d", 0.2424, 0.25, 0.125], ["Ru", "4a", 0, 0, 0], ["Pt", "4b", 0, 0, 0.5], ["Sn", "8d", 0.7547, 0.25, 0.125]], "relaxed_in": "r²SCAN", "starting_structure": "a calculated one from the Open Quantum Materials Database"}, "values": {"host_band_gap_eV": 1.44, "stable_charges": [0], "transition_levels": [], "formation_energy_with_fermi_level_at_valence_band_top_eV": {"0": 0.16}, "formation_energy_with_fermi_level_in_mid_gap_eV": 0.16, "growth_for_these_energies": {"favours_the_defect": "most", "chemical_potentials_from_elements_at_0_K_eV": {"Ge": -0.34, "Sn": -0.12}, "in_equilibrium_with": ["solid Ta₄Pt₅Sn₅ from OQMD", "solid Ta₅Ge₃ from our own calculations", "solid Pt₂Sn₃ from the Materials Project", "solid Ta₂Ru₃Ge₂ from OQMD"]}}, "ground_state": {"method": "r²SCAN", "program": "our DFT code", "energy_above_hull_meV_per_atom": 0, "magnetic_order": "none"}, "notes_on_the_results": {"notes": ["Aligned by the mean electrostatic potential, HSE06's valence-band top lies 0.24 eV below r²SCAN's, and its conduction-band bottom 0.15 eV above r²SCAN's, whose gap is 1.05 eV with the supercell's settings. These values leave out spin–orbit coupling, which narrows the ground state's gap by 0.05 eV. Unless it is said below, a deep level stays put while those edges move, so its depth changes by that edge's shift.", "The defect is neutral at every Fermi level, with no level in the gap.", "At a charge of 0, it has 2 Ru at 2.59 Å, 2 Pt at 2.65 Å and 6 Ta at 2.96 to 3.18 Å, where Sn had 2 Ru at 2.67 Å, 2 Pt at 2.70 Å and 6 Ta at 3.03 to 3.18 Å."], "on_the_method": {"known_error": "This sort of defect wasn't checked systematically, but donors' levels deeper than 0.1 eV were 0.4 eV from measured ones on average, and anion vacancies' 0.6 eV; formation energies were 0.5 eV off for Schottky and Frenkel pairs, nearly all in halides, and a like calculation of neutral oxygen vacancies was 0.8 eV off."}}, "run_times": {"this_property": ["Our DFT code, r²SCAN single point (12 atoms, 36 k-points): 12 s on 4 vCPUs (Intel Xeon).", "Our DFT code, HSE06 single point with band energies (12 atoms, 75 k-points, bands at 4 k-points): 81 s on 16 vCPUs (AMD EPYC).", "Our DFT code, r²SCAN single point with band energies (12 atoms, 75 k-points, bands at 4 k-points): 10 s on 4 vCPUs (Intel Xeon).", "Our DFT code, r²SCAN DFPT Γ-point phonons, permittivity and Born charges with their ground state (12 atoms, 5×5×5 k-mesh, further k-points of its own for the field's response): 80 s on 16 vCPUs (AMD EPYC).", "pydefect, finite-size charge corrections, 12 runs: 1 to 2 s each on 4 vCPUs (AMD EPYC), summing to 22 s.", "Its runs, timed or not, include those on the perfect crystal, and any on an element, but not those behind its hull of competing phases."]}}